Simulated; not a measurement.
{"formula": "Sc3Ir2Zn3", "space_group": "P-62m", "property": "optical response and colour of a metal", "method": {"name": "r²SCAN", "program": "dft", "known_error": "In our tests on 21 metals, its reflectance near 633 nm missed the measured one by 4 percentage points in the median, but by 19 to 28 in copper, TiN and AuAl₂, and in an earlier test by 38 in VN."}, "notes": ["The spectrum is that of independent particles, without local fields or spin–orbit coupling. The free electrons' damping isn't calculated, but taken as 0.1 eV. The transitions between bands are smeared by 0.1 eV, and their lifetimes, which would smooth peaks and dips, are left out.", "A reflectance is a flat surface's at normal incidence, and the colour is that of its mirror reflection in daylight. They and ε are means over polarisations. The film is free-standing and has that mean ε, and the sunlight is AM1.5G. The sphere is far smaller than the wavelength, and a value for a range is a mean over photon energy.", "The lowest plasmon is taken as the first energy at which ε₁ rises through zero with an ε₂ under 2, or under 5 if that zero is sharp. The strongest peak of energy loss can lie far higher. Over 8 eV ε₁ often grazes zero, so the plasmon can be many eV wide, and another zero could have counted. Its energy hasn't been tested against measurement."], "structure": {"cell": {"a": 6.836, "c": 3.508}, "sites": [["Sc", "3f", 0.4145, 0, 0], ["Ir", "2d", "1/3", "2/3", 0.5], ["Zn", "3g", 0.7722, 0, 0.5]], "relaxed_in": "r²SCAN", "starting_structure": "a calculated one from the Alexandria database"}, "values": {"unscreened_plasma_energy_of_free_electrons_eV": 4.28, "least_unscreened_plasma_energy_over_polarisations_eV": 4.04, "polarisation_of_plasmon_and_onset": "none, as they are those of the mean ε", "lowest_plasmon_eV": 13.24, "interband_onset_eV": null, "reflectance_percent": {"450 nm": 53, "550 nm": 52, "633 nm": 61, "650 nm": 62}, "permittivity_at_633_nm": {"ε1": -7.5, "ε2": 16}, "interband_ε2": {"0.5 eV": 67, "0.75 eV": 55, "1 eV": 55, "1.25 eV": 44, "1.5 eV": 25, "2 eV": 15, "3 eV": 13, "5 eV": 7.3}, "plasmonic_quality_−ε1/ε2_at_633_nm": 0.47, "colour_CIELAB": {"L*": 79, "a*": 4, "b*": 2, "C*": 5}, "sunlight_absorbed_by_an_opaque_piece_percent": 35, "daylight_through_a_10_nm_film_percent": 28, "width_of_hyperbolic_range_eV": 0.0, "absorption_of_a_small_sphere_in_water_um2_per_um3": {"400 to 700 nm": 18, "700 to 1350 nm": 3.9}, "mean_interband_ε2_from_800_to_2500_nm": 48}, "ground_state": {"method": "r²SCAN", "program": "dft", "energy_above_hull_meV_per_atom": 121, "magnetic_order": "none"}, "notes_on_the_results": {"notes": ["The free electrons' plasma energy is 4.28 eV (4.4 across c and 4.0 along c). With the transitions between bands, the lowest plasmon lies at 13.24 eV, where the mean ε₁ rises through zero and ε₂, with the free electrons' part, is 0.88.", "The mean ε₂ of the transitions between bands is already over 1 at 0.3 eV, the lowest energy that is looked at, so no onset is given. A clear window, in which it stays under 1 just above the plasmon, is looked for only where the plasmon lies under 5 eV.", "The absorption of a small sphere of it in water has no strong, clear peak between 0.5 and 5 eV, but rises to 74 μm² per μm³ by 5 eV. The sphere's plasmon needs ε₁ near −3.5 and a small ε₂."]}, "run_times": {"this_property": ["r²SCAN single point with independent-particle optics (8 atoms, 588 k-points, 121 bands, k·p interpolation between the k-points): 85 s on 4 vCPUs (AMD EPYC)."]}}